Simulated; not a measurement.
{"formula": "Sn7GeO16", "space_group": "Immm", "property": "effective masses", "method": {"name": "r²SCAN without spin–orbit coupling or phonons, as the bare bands' conductivity masses, averaged over each edge's carriers at 300 K", "program": "The DFT code and BoltzTraP2 26.3.1", "known_error": "In our tests against HSE06 with spin–orbit coupling, r²SCAN's mean masses were 8% off for the electrons of 12 semiconductors and 13% off for the holes of nine, which were mostly too light."}, "notes": ["A carrier's mass is the harmonic mean over directions.", "The distance to the next band is the least at one k-point, among the states within 0.1 eV of the edge.", "The calculated cell is nearly 4 copies of a smaller one. That folds the bands, so the next band can be the same one, brought from another wavevector.", "The remaining notes are on the crystal's structure and ground state.", "The gap of an oxide of Zn, Cd, In or tetravalent Sn in r²SCAN is often half the real one."], "values": {"electron_mass_mₑ": 0.23, "electron_masses_by_direction_mₑ": {"along c": 0.2, "along a": 0.24, "along b": 0.24}, "electron_density_of_states_mass_mₑ": 0.22, "effective_density_of_conduction_states_at_300_K_per_cm3": 2.6e+18, "distance_to_the_next_conduction_band_eV": 3.69, "hole_mass_mₑ": 1.6, "hole_masses_by_direction_mₑ": {"along a": 1.4, "along b": 1.5, "along c": 2.1}, "hole_density_of_states_mass_mₑ": 1.6, "effective_density_of_valence_states_at_300_K_per_cm3": 4.9e+19, "distance_to_the_next_valence_band_eV": 0.51}, "structure": {"cell": {"a": 6.671, "b": 6.682, "c": 12.634}, "sites": [["Sn", "2a", 0, 0, 0], ["Sn", "4i", 0, 0, 0.2544], ["Sn", "4j", 0.5, 0, 0.1233], ["Sn", "4j", 0.5, 0, 0.3765], ["Ge", "2c", 0.5, 0.5, 0], ["O", "4e", 0.3035, 0, 0], ["O", "4f", 0.2051, 0.5, 0], ["O", "8l", 0, 0.1872, 0.3849], ["O", "8l", 0, 0.1944, 0.1268], ["O", "8m", 0.3064, 0, 0.2491]], "relaxed_in": "r²SCAN", "starting_structure": "an ordered model of a disordered alloy, made by putting other elements into a structure from the Materials Project or the Crystallography Open Database and relaxing it with the learned potential PET-OMat"}, "ground_state": {"method": "r²SCAN", "program": "dft", "energy_above_hull_meV_per_atom": 20, "magnetic_order": "none"}, "run_times": {"this_property": ["r²SCAN single point with band energies, 6 runs (24 atoms, 32 k-points): from 6 s (bands at 40 k-points) to 23 s (bands at 320 k-points) on 16 vCPUs (AMD EPYC), summing to 86 s.", "BoltzTraP2, band interpolation and Boltzmann transport (24 atoms, 3 bands, 314 irreducible k-points): 9 s on 4 vCPUs (Intel Xeon).", "Together these used 24 vCPU-minutes."]}}